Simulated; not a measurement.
{"material": "amorphous SiO₂/largely crystalline HfO₂ with an oxide layer of 75% In and 25% V", "family": "dipole layers between amorphous silica and largely crystalline hafnia", "design": {"dopant": "In", "codopant": "V", "share": 25}, "added_cations_1e14_per_cm2": {"In": 5.44, "V": 1.81}, "method": "Learned potentials made this structure. NEP89 quenched the two films, and PET-MAD relaxed them, and then, with every mass set to 25 u, melted the middle of the stack at 5000 K, held it at 3200 K for 4.5 ps, cooled it to 1400 K in 9 ps and then to 100 K, and relaxed it. r²SCAN in our DFT code at 500 eV (PAW, Γ point, dipole correction) then relaxed it for up to 12 steps, towards 0.12 eV/Å. Atoms tagged 0 stayed where the potentials put them, and those tagged 2 moved as one body. The undoped stacks' and crystalline oxides' values were calculated beforehand in our DFT code, with the same PAW files. A threshold shift is the vacuum step of a blank, which is the same stack with a layer of HfO₂, less this stack's.", "check_against_measurements": {"summary": "This method missed its check against measured shifts twice. At first, against the stack with no layer, only three of La, Al, Y, Mg and Sc had the right sign, where four were asked. The blank was brought in after that, and Ti, Ta, Sr and three lanthanides were tried, the last with Y standing in for them in the melt. Differences between layers were then 0.32 V off (root mean square), where 0.25 was allowed and predicting no change gives 0.44. Against the blank, ten of the 11 shifts were too negative, and two of the three measured as positive weren't reproduced. The most negative shift was about twice the largest reported for it, and for the four new elements with negative measured shifts, differences were no better than predicting none. So the check supports a large change's direction, and not its size. Most measured doses are unknown, and two values are inferred from abstracts. The other elements, and the gap, thickness and energy, are unchecked.", "properties": {"threshold shift": {"bar": "missed, with differences between layers 0.32 V off, where 0.25 was allowed and predicting no change gives 0.44, and two of three measured positive shifts not reproduced", "least_change_taken_as_resolved": "0.75 V"}}}, "limits": "There is no silicon channel, gate metal or fixed charge, and the layer was put at the interface by hand. The potentials have no explicit long-range electrostatics. PET-MAD's energies favour large dipoles more than r²SCAN's do, so it probably exaggerates differences between layers. The slab's free faces can set its gap. The melt's height is fixed by an assumed volume for each oxide, which the added thickness mostly repeats.", "zero_of_the_shifts": "The blank only adds HfO₂ to HfO₂, which should shift nothing, yet its vacuum step lies 0.26 ± 0.05 V from that of the stack with no layer, for an unknown cause. So the zero of these shifts is unsure by about that much, and those from the blank were mostly more negative than the measured ones. This layer's mean shift is negative from the blank and positive from the stack with no layer, so the calculation doesn't show which way it moves a threshold.", "cells": 123, "threshold_shift_V": {"mean": -0.093, "standard_error": 0.066}, "added_thickness_angstrom": {"mean": 2.699, "standard_error": 0.024}, "slab_gap_r2SCAN_plus_HSE06_opening_eV": {"mean": 3.494, "standard_error": 0.058}, "energy_per_cation_from_crystalline_oxide_eV": {"mean": 0.25, "standard_error": 0.03}, "single_cells_shifts_V": [1.07, 0.1, -0.51, 0.33, -0.78, 0.72, -0.7, 0.83, -0.64, -0.76, -1.05, -0.02, -0.53, -0.07, 0.13, -0.27, 0.65, 0.04, -1.46, -0.66, -1.65, 0.19, -0.17, -0.38, -0.08, -0.24, -1.41, 1.14, 0.3, -1.16, 1.05, 1.18, -0.55, -0.17, 0.97, 0.1, 0.7, -0.18, 0.63, -1.31, -0.32, -0.51, -0.03, 0.13, 0.78, -0.9, -1.1, 0.06, -1.36, 0.52, 0.57, -0.01, 0.18, -0.41, -1.04, 0.83, -0.78, -0.04, -0.49, 0.32, -0.84, 1.29, -0.15, 1.05, -1.12, -1.47, 0.81, 0.27, 0.03, -0.92, -1.43, -0.04, -0.84, -0.92, 0.68, 0.44, -0.14, 0.58, -1.12, -0.4, 0.32, -0.26, 0.31, -0.14, -2.42, 0.2, -0.77, 0.54, 0.38, 0.26, -0.19, -0.7, 0.31, -0.47, -0.17, -0.84, -0.22, 0.08, -0.35, 0.05, -0.43, 1.15, 0.36, 0.4, 0.45, 1.72, -1.19, -0.14, 0.25, 0.06, 0.27, 0.29, 0.74, 0.66, 0.88, 0.17, 0.29, 1.15, 0.47, -0.38, -0.62, -1.17, -0.37], "report": "Means over 123 cells, each ± its standard error. Learned potentials melted, quenched and relaxed them, and r²SCAN relaxed their middles further.\nLeft out: 4 because the gap was under 0.2 eV; 1 because an atom of the melt reached an outer face.\nThreshold shift from the blank: −0.09 ± 0.07 V. Single cells scatter by 0.74 V, with quartiles of −0.59, −0.04 and +0.37 V.\nThat is a dipole of −0.03 ± 0.02 D for each added cation, counted positive where the hafnia's side is positive.\nFrom the stack with no layer, the shift would be +0.17 ± 0.07 V. The check against measurements didn't settle which zero is better. The two zeros give opposite signs here.\nFormal ionic charges on the same atoms, with no electronic screening, would give −0.37 ± 0.28 V from the blank.\nIn 4 of the cells, HSE06 at fixed atoms moves the shift by −0.03 ± 0.01 V. That isn't included.\nNo measured shift was compared for In.\nNo measured shift was compared for V.\nIn: effective coordination number 4.6, with In–O bonds of 2.12 Å. Of its oxygens, 37% also bind Si and 57% Hf. Its depths have a standard deviation of 2.1 Å.\nV: effective coordination number 3.9, with V–O bonds of 1.73 Å. Of its oxygens, 18% also bind Si and 52% Hf. Its depths have a standard deviation of 1.8 Å.\nAgainst the stack with no layer, Si–O–Si bridges change by −1.5 ± 0.2 a cell, and oxygens on just one Si by +3.1 ± 0.4. Against the blank, whose HfO₂ itself opens about two bridges, they change by +0.6 ± 0.2 and −1.0 ± 0.4.\nThickness added to the stack with no layer: +2.70 ± 0.02 Å. The melt was held 2.72 Å taller, by an assumed 37.5 Å³ for each added cation with its oxygen, so this thickness mostly repeats an input.\nGap of the whole slab: 3.49 ± 0.06 eV, against 5.09 in the blank. It is r²SCAN's mean of 2.24 eV, plus the 1.26 eV that HSE06 adds in 4 of the cells.\nIn r²SCAN the highest filled state lies 95% on O, with 29% in the two unmelted outer layers. In r²SCAN the lowest empty state lies 63% on V, 29% on O, 5% on In, with 0% in the two unmelted outer layers. A state's shares are as our DFT code divides it among the atoms, and another division would give other shares.\nEnergy to take in a cation from In₂O₃ (space group 206, relaxed in r²SCAN in VASP) and V₂O₅ (space group 59, relaxed in r²SCAN in VASP): +0.25 ± 0.03 eV. It includes what the fast quench leaves in the glass.\nr²SCAN's root mean square force on the melted atoms was 0.16 eV/Å before it relaxed them. The largest force left in a cell has a median of 0.09 eV/Å, and is at most 3.28.", "run_times": ["melt and quench of 2 cells with the learned potential PET-MAD, 64 runs (166 atoms): 2,128 to 5,548 s each on 4 vCPUs (AMD EPYC, Intel Xeon).", "r²SCAN relaxation in our DFT code, 127 runs (166 atoms): 118 to 1,987 s each on 16 vCPUs (AMD EPYC, Intel Xeon).", "HSE06 single point in our DFT code, 4 runs (166 atoms): 522 to 996 s each on 16 vCPUs (AMD EPYC, Intel Xeon)."]}